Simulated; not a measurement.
{"material": "amorphous Hf₅₈Si₂₅Nb₁₇ oxide", "nominal_atomic_percent": {"Hf": 18.8, "Nb": 5.51, "O": 67.59, "Si": 8.1}, "how_its_cells_were_made": "The learned potential PET-MAD-S 1.6 cooled 6 melts of about 101 atoms (starting temperature 4000 to 4500 K) at 88 to 98 K/ps, with its pressure corrected to DFT's, to 45% of their starting temperature, and then to 300 K in a few ps. VASP, in r²SCAN+rVV10 without spin, then relaxed each glass's atoms and volume at 0 K. Springs kept the hot anions from pairing. So fast a quench leaves more disorder than a real glass has, and the composition may really crystallise or unmix.", "cell": "Number 1 of 6. One cell's values scatter about the glass's.", "atoms_in_the_cell": {"Hf": 19, "Nb": 6, "O": 69, "Si": 8}, "structure": {"method": "A learned potential's quench, last relaxed in r²SCAN+rVV10 by our DFT code.", "cubic_cell_side_angstrom": 10.875, "positions_angstrom": {"Hf": [[7.15, 0.84, 2.67], [3.55, 1.56, 2.61], [3.13, 7.39, 10.75], [0.0, 8.18, 1.42], [3.18, 9.34, 8.25], [2.26, 6.16, 7.67], [5.98, 4.34, 3.46], [9.11, 3.52, 3.87], [2.04, 10.62, 0.15], [7.2, 8.94, 5.1], [6.18, 7.13, 8.43], [6.88, 10.84, 8.32], [10.68, 5.17, 0.6], [1.28, 0.89, 6.99], [4.4, 0.27, 5.93], [3.54, 3.64, 5.57], [8.19, 6.66, 2.75], [7.22, 2.72, 6.59], [7.13, 8.86, 0.22]], "Nb": [[4.46, 7.39, 5.13], [4.85, 8.99, 2.47], [4.97, 1.94, 10.74], [7.01, 5.07, 0.14], [2.65, 4.93, 1.96], [9.98, 2.72, 8.73]], "O": [[1.9, 5.01, 5.95], [3.18, 1.5, 0.43], [10.23, 6.45, 2.34], [1.31, 3.89, 1.24], [3.68, 7.82, 3.45], [2.61, 10.27, 6.47], [5.52, 3.3, 5.23], [9.17, 3.95, 7.34], [7.78, 5.16, 4.1], [10.58, 4.09, 9.82], [4.24, 3.0, 9.29], [1.9, 8.73, 0.91], [0.68, 1.14, 5.12], [1.86, 10.86, 8.96], [1.94, 5.64, 3.53], [3.7, 10.34, 2.06], [8.02, 1.76, 8.25], [3.53, 9.52, 10.22], [8.1, 4.48, 9.55], [6.57, 8.92, 9.12], [3.89, 4.73, 7.35], [5.44, 1.46, 1.67], [8.69, 4.93, 1.21], [5.48, 5.37, 9.46], [7.28, 2.87, 2.96], [6.46, 9.97, 1.82], [5.01, 8.13, 0.84], [5.83, 0.6, 9.92], [1.48, 6.38, 0.9], [10.52, 2.47, 3.02], [6.08, 3.45, 0.29], [6.45, 5.69, 1.95], [6.12, 1.05, 6.71], [8.57, 2.35, 5.27], [10.28, 0.34, 7.6], [8.63, 8.24, 1.39], [4.92, 10.09, 7.68], [7.5, 10.65, 4.28], [10.35, 7.0, 10.38], [8.11, 6.59, 7.94], [4.09, 7.46, 8.76], [5.09, 9.4, 4.87], [10.47, 9.39, 5.83], [3.91, 5.86, 0.97], [4.62, 5.58, 4.64], [0.72, 2.61, 7.87], [2.81, 5.35, 9.48], [6.0, 7.58, 6.38], [3.21, 1.94, 6.5], [7.07, 6.91, 10.46], [0.11, 8.95, 3.24], [3.11, 7.57, 6.4], [8.31, 10.32, 10.17], [10.01, 1.51, 10.23], [4.63, 1.03, 4.12], [1.63, 0.84, 2.52], [8.1, 9.72, 6.95], [8.89, 7.86, 4.45], [10.76, 10.15, 0.43], [8.72, 0.7, 1.54], [10.5, 4.69, 4.65], [4.15, 3.69, 2.53], [6.72, 4.53, 7.29], [0.52, 7.12, 5.14], [2.28, 2.79, 3.97], [0.27, 6.19, 7.9], [6.48, 7.81, 3.53], [1.65, 7.85, 9.02], [10.09, 8.69, 8.36]], "Si": [[8.12, 5.0, 7.99], [9.73, 9.76, 7.21], [0.89, 5.59, 4.78], [10.47, 8.33, 4.61], [9.45, 0.25, 0.17], [0.94, 1.78, 3.67], [0.01, 7.41, 8.91], [4.17, 4.56, 8.96]]}}, "density": {"method": "The volume that VASP's r²SCAN+rVV10 gave after the learned potential's quench.", "known_error": "It was 4% from the measured density (root mean square) in 45 oxide glasses and dense films.", "g_per_cm3": 6.81}, "thermal_conductivity": {"method": "Calculated by the harmonic theory of Allen and Feldman, in r²SCAN+rVV10 without spin, by our plane-wave PAW DFT code. That relaxed the cell's atoms again at its volume, to 0.003 eV/Å, and found its force constants by perturbation theory, at 500 eV and Γ. They were interpolated to 4×4×4 wavevectors, with the long-ranged forces of the Born charges. A mode's diffusivity sums its couplings to the others by the heat flux, and we gave that sum's delta function a Gaussian's standard deviation of 1.2 meV, which is four spacings of the lower half of the modes. The modes have Bose–Einstein statistics, and the structure is frozen at every temperature. Anharmonicity, the long free paths of sound waves, any electrons' heat and a film's interfaces are left out.", "known_error": "It usually reads low, and it failed its check on films. For about 55 bulk oxide glasses at room temperature, it gave a median 0.8 of the measured value, and 0.65 to 1.1 for eight in ten. About a quarter of those were measured as diffusivities, which we multiplied by our own heat capacities. For 19 oxide and nitride films the median was 0.8 too, but that range was 0.5 to 1.6, and it predicted the changes between one laboratory's films no better than assuming none. In–Zn and In–Ga–Zn oxides read 0.45 to 0.75, and no oxide of Hf or Zr could be checked. Other temperatures are nearly unchecked, and the cold values can be much lower still, as Si₃N₄'s was at 100 K.", "cautions": ["Some of these results are doubtful; see the notes after them."], "at_300_k_w_per_m_k": 0.733, "along_x_y_and_z_at_300_k_w_per_m_k": [0.678, 0.77, 0.75], "by_temperature_w_per_m_k": {"100 K": 0.369, "150 K": 0.501, "200 K": 0.602, "250 K": 0.677, "300 K": 0.733, "400 K": 0.806, "500 K": 0.848, "600 K": 0.875}, "notes_on_the_results": {"cautions": ["In this cell, some interpolated modes away from Γ are imaginary, and are left out."]}}, "dielectric_response": {"method": "Perturbation theory in r²SCAN+rVV10 by our DFT code, on a shifted 2×2×2 mesh, with the ions' part from the harmonic modes at Γ. One soft mode can dominate that part in a cell.", "known_error": "These weren't themselves checked against measurements. In 356 oxide cells both constants were a median 2% above those of a method in VASP, whose static constant erred by about 25% against measured oxides. That one was 1.6 to 1.8 times too high for five of nine films with much La or Zr, and only 0.4 to 0.6 of the four highest measured constants, those of Nb₂O₅, SrTa₂O₆, LaLuO₃ and a bismuth borate.", "electronic_dielectric_constant": 3.93, "static_dielectric_constant": 16.9, "mean_born_charges_e": {"Hf": 4.94, "Nb": 5.63, "O": -2.27, "Si": 3.67}}, "run_times": ["r²SCAN+rVV10 relaxation, perturbation theory with a field and Allen–Feldman sums in our DFT code (102 atoms): 753 s on 16 vCPUs (AMD EPYC)."]}